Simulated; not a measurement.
{"material": "monolayer MoSe₂ on Os(0001)", "family": "contacts to monolayer semiconductors", "design": {"channel": "MoSe2", "contact": "Os", "face": null}, "system": "monolayer MoSe₂ on Os(0001)", "channel": "MoSe₂", "contact": "Os", "contact_structure": "hcp", "contact_face": "(0001)", "method": "One unstrained sheet on a slab of the contact, relaxed in r²SCAN+rVV10 by our DFT code, with 0.1 eV of Gaussian smearing, from a structure that the learned potential PET-MAD had chosen and relaxed. The free sheet's HSE06 band edges, with spin–orbit shifts from r²SCAN in VASP, are placed by the electrostatic potential at the sheet's innermost atoms. The values are the cells' weighted mean.", "check_against_measurements": {"summary": "Against published spectra of 18 monolayers on clean conductors (such as those of Bruix et al.), hole barriers were 0.20 eV off (root mean square, and 0.64 at worst), and the change from one channel to another 0.13 eV off, while three monolayer transistors' electron barriers (Xing et al. and Liu et al.) were 0.16 to 0.63 eV under the calculated ones. The change from one contact to another is much less sure: in those spectra it was 0.23 eV off, no better than predicting no change (0.20), and in devices, mostly of thicker flakes that were calculated as one sheet, it was 0.34 eV off against 0.42, a gain that rests on one laboratory's series, with only 5 of 14 large calculated changes measured at half their size or more. One more measured contact gave no result, as its relaxation didn't settle. A later comparison, with one spectrum each of MoSSe, WSSe, PtTe₂, phosphorene, arsenene and PbI₂ (such as that of Sakano et al.), was worse: their hole barriers were 0.38 eV off (0.73 for phosphorene), and a change of channel 0.41 eV, against 0.73 for predicting none. Beyond those, only the dichalcogenides of Mo and W, PtSe₂, InSe and GaSe were compared. The other properties, the metallic compounds and most of the other contacts weren't.", "properties": {"electron barrier": {"bar": "missed, with an error of 0.23 eV in a change of contact in spectra, against 0.20 for predicting no change, though it met the bar in devices and, over all the spectra, for a change of channel", "least_change_taken_as_resolved": "0.45 eV"}, "hole barrier": {"bar": "missed, with an error of 0.23 eV in a change of contact in spectra, against 0.20 for predicting no change, though it met the bar in devices and, over all the spectra, for a change of channel", "least_change_taken_as_resolved": "0.45 eV"}}, "failed": {"a barrier's change between two contacts, against spectra": "an error in a change of 0.23 eV, against a bar of 0.40 and 0.20 for predicting no change, though it beat that against devices"}}, "limits": "This is an ideal, clean and static contact to an undoped sheet, unlike a metal that is evaporated straight onto one. The free sheet's edges are moved rigidly, which leaves out the contact's screening of the gap and the mixing of their states. Barriers read from transistors can be far lower. Only pure Fe, Co and Ni have spin, and no charge density wave is looked for. The sheet can shift one thin slab's work function by up to about 0.3 eV.", "caution": "Some of these results are doubtful; see the notes after them.", "definitions": "The electron barrier is the sheet's conduction edge less the Fermi level, and the hole barrier the Fermi level less its valence edge. The spacing is between the two facing planes of atoms. The work of separation parts the two without letting either relax.", "free_sheet": {"structure": "2H", "lattice_A": [3.304, 3.304], "ionisation_energy_eV": 5.622, "electron_affinity_eV": 3.817}, "values": {"electron_barrier_eV": 0.84, "hole_barrier_eV": 0.965, "work_function_of_slab_underside_eV": 5.456, "vacuum_level_change_on_adding_sheet_eV": -0.858, "rigid_work_of_separation_J_per_m2": 1.366, "spacing_between_outer_planes_A": 2.463}, "cells": [{"contact_thickness": "5 planes", "contact_strains": [0.0065, 0.0065], "area_A2": 85.07, "weight": 0.5, "values": {"electron_barrier_eV": 0.849, "hole_barrier_eV": 0.956, "work_function_of_slab_underside_eV": 5.441, "vacuum_level_change_on_adding_sheet_eV": -0.835, "rigid_work_of_separation_J_per_m2": 1.389, "spacing_between_outer_planes_A": 2.456}, "largest_force_eV_per_A": 0.028, "structure_from_learned_potential": {"cell_A": [[9.911, 0.0, 0.0], [-4.955, 8.583, 0.0], [0.0, 0.0, 28.476]], "symbols": ["Mo", "Se", "Se", "Mo", "Se", "Se", "Mo", "Se", "Se", "Mo", "Se", "Se", "Mo", "Se", "Se", "Mo", "Se", "Se", "Mo", "Se", "Se", "Mo", "Se", "Se", "Mo", "Se", "Se", "Os", "Os", "Os", "Os", "Os", "Os", "Os", "Os", "Os", "Os", "Os", "Os", "Os", "Os", "Os", "Os", "Os", "Os", "Os", "Os", "Os", "Os", "Os", "Os", "Os", "Os", "Os", "Os", "Os", "Os", "Os", "Os", "Os", "Os", "Os", "Os", "Os", "Os", "Os", "Os", "Os", "Os", "Os", "Os", "Os", "Os", "Os", "Os", "Os", "Os", "Os", "Os", "Os", "Os", "Os", "Os", "Os", "Os", "Os", "Os", "Os", "Os", "Os", "Os", "Os"], "positions_A": [[0.906, 4.0, 19.78], [0.864, 5.906, 21.436], [0.924, 5.86, 18.102], [-0.767, 6.879, 19.751], [-0.775, 8.798, 21.394], [-0.773, 8.799, 18.092], [-2.442, 9.752, 19.751], [-2.401, 11.637, 21.434], [-2.351, 11.664, 18.101], [4.214, 4.047, 19.794], [4.18, 5.936, 21.476], [4.182, 5.939, 18.123], [2.524, 6.854, 19.794], [2.495, 8.785, 21.437], [2.495, 8.731, 18.102], [0.885, 9.765, 19.751], [0.909, 11.662, 21.436], [0.924, 11.739, 18.104], [7.494, 4.073, 19.781], [7.49, 5.972, 21.436], [7.445, 6.003, 18.104], [5.801, 6.914, 19.795], [5.812, 8.825, 21.437], [5.741, 8.799, 18.106], [4.137, 9.739, 19.782], [4.18, 11.659, 21.428], [4.18, 11.658, 18.117], [0.044, 0.005, 15.546], [2.677, 0.646, 15.485], [0.756, 2.638, 15.493], [-1.139, 4.616, 15.493], [-3.008, 6.569, 15.545], [5.32, 1.32, 15.484], [3.381, 3.279, 15.543], [1.497, 5.316, 15.545], [-0.374, 7.275, 15.485], [8.007, 1.987, 15.493], [6.081, 3.919, 15.545], [4.192, 5.941, 15.584], [2.292, 7.974, 15.544], [-0.381, 1.541, 13.439], [2.287, 2.201, 13.439], [0.381, 4.182, 13.439], [-1.525, 6.162, 13.439], [-3.431, 8.143, 13.439], [4.956, 2.861, 13.439], [3.05, 4.842, 13.439], [1.144, 6.822, 13.439], [4.193, 0.22, 13.439], [7.624, 3.521, 13.439], [5.718, 5.502, 13.439], [3.812, 7.483, 13.439], [6.862, 0.88, 13.439], [0.0, 0.0, 11.26], [2.668, 0.66, 11.26], [0.762, 2.641, 11.26], [-1.144, 4.622, 11.26], [-3.05, 6.602, 11.26], [5.337, 1.32, 11.26], [3.431, 3.301, 11.26], [1.525, 5.282, 11.26], [-0.381, 7.263, 11.26], [8.005, 1.981, 11.26], [6.099, 3.962, 11.26], [4.193, 5.942, 11.26], [2.287, 7.923, 11.26], [-0.381, 1.541, 9.081], [2.287, 2.201, 9.081], [0.381, 4.182, 9.081], [-1.525, 6.162, 9.081], [-3.431, 8.143, 9.081], [4.956, 2.861, 9.081], [3.05, 4.842, 9.081], [1.144, 6.822, 9.081], [4.193, 0.22, 9.081], [7.624, 3.521, 9.081], [5.718, 5.502, 9.081], [3.812, 7.483, 9.081], [6.862, 0.88, 9.081], [0.0, 0.0, 7.0], [2.668, 0.66, 7.0], [0.762, 2.641, 7.0], [-1.144, 4.622, 7.0], [-3.05, 6.602, 7.0], [5.337, 1.32, 7.0], [3.431, 3.301, 7.0], [1.525, 5.282, 7.0], [-0.381, 7.263, 7.0], [8.005, 1.981, 7.0], [6.099, 3.962, 7.0], [4.193, 5.942, 7.0], [2.287, 7.923, 7.0]]}, "structure_after_dft": {"cell_A": [[9.911, 0.0, 0.0], [-4.955, 8.583, 0.0], [0.0, 0.0, 28.476]], "symbols": ["Mo", "Se", "Se", "Mo", "Se", "Se", "Mo", "Se", "Se", "Mo", "Se", "Se", "Mo", "Se", "Se", "Mo", "Se", "Se", "Mo", "Se", "Se", "Mo", "Se", "Se", "Mo", "Se", "Se", "Os", "Os", "Os", "Os", "Os", "Os", "Os", "Os", "Os", "Os", "Os", "Os", "Os", "Os", "Os", "Os", "Os", "Os", "Os", "Os", "Os", "Os", "Os", "Os", "Os", "Os", "Os", "Os", "Os", "Os", "Os", "Os", "Os", "Os", "Os", "Os", "Os", "Os", "Os", "Os", "Os", "Os", "Os", "Os", "Os", "Os", "Os", "Os", "Os", "Os", "Os", "Os", "Os", "Os", "Os", "Os", "Os", "Os", "Os", "Os", "Os", "Os", "Os", "Os", "Os"], "positions_A": [[0.904, 3.984, 19.678], [0.847, 5.898, 21.331], [0.96, 5.844, 18.012], [-0.759, 6.887, 19.628], [-0.768, 8.803, 21.255], [-0.769, 8.802, 17.827], [-2.433, 9.753, 19.628], [-2.404, 11.62, 21.334], [-2.321, 11.682, 18.014], [4.227, 4.049, 19.736], [4.187, 5.941, 21.412], [4.188, 5.942, 18.086], [2.528, 6.853, 19.737], [2.488, 8.811, 21.334], [2.503, 8.706, 18.016], [0.886, 9.769, 19.626], [0.939, 11.654, 21.331], [0.931, 11.779, 18.011], [7.524, 4.078, 19.679], [7.521, 5.979, 21.336], [7.424, 6.019, 18.016], [5.806, 6.922, 19.738], [5.819, 8.856, 21.332], [5.716, 8.786, 18.014], [4.133, 9.763, 19.679], [4.187, 11.664, 21.328], [4.186, 11.665, 17.872], [0.046, -0.002, 15.546], [2.702, 0.628, 15.505], [0.744, 2.642, 15.506], [-1.135, 4.604, 15.506], [-3.002, 6.562, 15.547], [5.292, 1.308, 15.504], [3.372, 3.28, 15.546], [1.503, 5.323, 15.545], [-0.369, 7.308, 15.505], [8.016, 1.997, 15.506], [6.073, 3.922, 15.546], [4.193, 5.942, 15.573], [2.298, 7.985, 15.546], [-0.381, 1.541, 13.465], [2.287, 2.201, 13.465], [0.381, 4.182, 13.465], [-1.525, 6.162, 13.465], [-3.431, 8.143, 13.465], [4.956, 2.861, 13.465], [3.05, 4.842, 13.465], [1.144, 6.822, 13.465], [4.193, 0.22, 13.465], [7.624, 3.521, 13.465], [5.718, 5.502, 13.465], [3.812, 7.483, 13.465], [6.862, 0.88, 13.465], [0.0, 0.0, 11.303], [2.668, 0.66, 11.303], [0.762, 2.641, 11.303], [-1.144, 4.622, 11.303], [-3.05, 6.602, 11.303], [5.337, 1.32, 11.303], [3.431, 3.301, 11.303], [1.525, 5.282, 11.303], [-0.381, 7.263, 11.303], [8.005, 1.981, 11.303], [6.099, 3.962, 11.303], [4.193, 5.942, 11.303], [2.287, 7.923, 11.303], [-0.381, 1.541, 9.138], [2.287, 2.201, 9.138], [0.381, 4.182, 9.138], [-1.525, 6.162, 9.138], [-3.431, 8.143, 9.138], [4.956, 2.861, 9.138], [3.05, 4.842, 9.138], [1.144, 6.822, 9.138], [4.193, 0.22, 9.138], [7.624, 3.521, 9.138], [5.718, 5.502, 9.138], [3.812, 7.483, 9.138], [6.862, 0.88, 9.138], [0.0, 0.0, 7.079], [2.668, 0.66, 7.079], [0.762, 2.641, 7.079], [-1.144, 4.622, 7.079], [-3.05, 6.602, 7.079], [5.337, 1.32, 7.079], [3.431, 3.301, 7.079], [1.525, 5.282, 7.079], [-0.381, 7.263, 7.079], [8.005, 1.981, 7.079], [6.099, 3.962, 7.079], [4.193, 5.942, 7.079], [2.287, 7.923, 7.079]]}}, {"contact_thickness": "6 planes", "contact_strains": [0.0065, 0.0065], "area_A2": 85.07, "weight": 0.5, "values": {"electron_barrier_eV": 0.831, "hole_barrier_eV": 0.974, "work_function_of_slab_underside_eV": 5.471, "vacuum_level_change_on_adding_sheet_eV": -0.88, "rigid_work_of_separation_J_per_m2": 1.342, "spacing_between_outer_planes_A": 2.47}, "largest_force_eV_per_A": 0.022, "structure_from_learned_potential": {"cell_A": [[9.911, 0.0, 0.0], [-4.955, 8.583, 0.0], [0.0, 0.0, 30.636]], "symbols": ["Mo", "Se", "Se", "Mo", "Se", "Se", "Mo", "Se", "Se", "Mo", "Se", "Se", "Mo", "Se", "Se", "Mo", "Se", "Se", "Mo", "Se", "Se", "Mo", "Se", "Se", "Mo", "Se", "Se", "Os", "Os", "Os", "Os", "Os", "Os", "Os", "Os", "Os", "Os", "Os", "Os", "Os", "Os", "Os", "Os", "Os", "Os", "Os", "Os", "Os", "Os", "Os", "Os", "Os", "Os", "Os", "Os", "Os", "Os", "Os", "Os", "Os", "Os", "Os", "Os", "Os", "Os", "Os", "Os", "Os", "Os", "Os", "Os", "Os", "Os", "Os", "Os", "Os", "Os", "Os", "Os", "Os", "Os", "Os", "Os", "Os", "Os", "Os", "Os", "Os", "Os", "Os", "Os", "Os", "Os", "Os", "Os", "Os", "Os", "Os", "Os", "Os", "Os", "Os", "Os", "Os", "Os"], "positions_A": [[0.91, 4.001, 21.94], [0.866, 5.907, 23.597], [0.926, 5.86, 20.263], [-0.764, 6.879, 21.912], [-0.772, 8.799, 23.554], [-0.77, 8.8, 20.253], [-2.439, 9.753, 21.911], [-2.397, 11.637, 23.594], [-2.348, 11.665, 20.261], [4.218, 4.048, 21.953], [4.183, 5.938, 23.636], [4.185, 5.94, 20.284], [2.527, 6.854, 21.954], [2.498, 8.786, 23.598], [2.498, 8.732, 20.262], [0.888, 9.766, 21.912], [0.912, 11.663, 23.596], [0.927, 11.74, 20.264], [7.497, 4.074, 21.942], [7.493, 5.973, 23.596], [7.447, 6.004, 20.264], [5.804, 6.915, 21.956], [5.815, 8.826, 23.598], [5.744, 8.8, 20.266], [4.14, 9.74, 21.943], [4.183, 11.66, 23.588], [4.183, 11.659, 20.278], [0.043, 0.005, 17.705], [2.677, 0.646, 17.644], [0.756, 2.638, 17.652], [-1.14, 4.616, 17.652], [-3.007, 6.569, 17.704], [5.32, 1.32, 17.644], [3.381, 3.279, 17.703], [1.497, 5.316, 17.705], [-0.374, 7.275, 17.644], [8.006, 1.987, 17.653], [6.082, 3.919, 17.705], [4.192, 5.941, 17.744], [2.292, 7.975, 17.703], [-0.381, 1.541, 15.6], [2.287, 2.201, 15.6], [0.381, 4.182, 15.6], [-1.525, 6.162, 15.6], [-3.431, 8.143, 15.6], [4.956, 2.861, 15.6], [3.05, 4.842, 15.6], [1.144, 6.822, 15.6], [4.193, 0.22, 15.6], [7.624, 3.521, 15.6], [5.718, 5.502, 15.6], [3.812, 7.483, 15.6], [6.862, 0.88, 15.6], [0.0, 0.0, 13.417], [2.668, 0.66, 13.417], [0.762, 2.641, 13.417], [-1.144, 4.622, 13.417], [-3.05, 6.602, 13.417], [5.337, 1.32, 13.417], [3.431, 3.301, 13.417], [1.525, 5.282, 13.417], [-0.381, 7.263, 13.417], [8.005, 1.981, 13.417], [6.099, 3.962, 13.417], [4.193, 5.942, 13.417], [2.287, 7.923, 13.417], [-0.381, 1.541, 11.263], [2.287, 2.201, 11.263], [0.381, 4.182, 11.263], [-1.525, 6.162, 11.263], [-3.431, 8.143, 11.263], [4.956, 2.861, 11.263], [3.05, 4.842, 11.263], [1.144, 6.822, 11.263], [4.193, 0.22, 11.263], [7.624, 3.521, 11.263], [5.718, 5.502, 11.263], [3.812, 7.483, 11.263], [6.862, 0.88, 11.263], [0.0, 0.0, 9.08], [2.668, 0.66, 9.08], [0.762, 2.641, 9.08], [-1.144, 4.622, 9.08], [-3.05, 6.602, 9.08], [5.337, 1.32, 9.08], [3.431, 3.301, 9.08], [1.525, 5.282, 9.08], [-0.381, 7.263, 9.08], [8.005, 1.981, 9.08], [6.099, 3.962, 9.08], [4.193, 5.942, 9.08], [2.287, 7.923, 9.08], [-0.381, 1.541, 7.0], [2.287, 2.201, 7.0], [0.381, 4.182, 7.0], [-1.525, 6.162, 7.0], [-3.431, 8.143, 7.0], [4.956, 2.861, 7.0], [3.05, 4.842, 7.0], [1.144, 6.822, 7.0], [4.193, 0.22, 7.0], [7.624, 3.521, 7.0], [5.718, 5.502, 7.0], [3.812, 7.483, 7.0], [6.862, 0.88, 7.0]]}, "structure_after_dft": {"cell_A": [[9.911, 0.0, 0.0], [-4.955, 8.583, 0.0], [0.0, 0.0, 30.636]], "symbols": ["Mo", "Se", "Se", "Mo", "Se", "Se", "Mo", "Se", "Se", "Mo", "Se", "Se", "Mo", "Se", "Se", "Mo", "Se", "Se", "Mo", "Se", "Se", "Mo", "Se", "Se", "Mo", "Se", "Se", "Os", "Os", "Os", "Os", "Os", "Os", "Os", "Os", "Os", "Os", "Os", "Os", "Os", "Os", "Os", "Os", "Os", "Os", "Os", "Os", "Os", "Os", "Os", "Os", "Os", "Os", "Os", "Os", "Os", "Os", "Os", "Os", "Os", "Os", "Os", "Os", "Os", "Os", "Os", "Os", "Os", "Os", "Os", "Os", "Os", "Os", "Os", "Os", "Os", "Os", "Os", "Os", "Os", "Os", "Os", "Os", "Os", "Os", "Os", "Os", "Os", "Os", "Os", "Os", "Os", "Os", "Os", "Os", "Os", "Os", "Os", "Os", "Os", "Os", "Os", "Os", "Os", "Os"], "positions_A": [[0.908, 3.984, 21.84], [0.851, 5.9, 23.491], [0.955, 5.845, 20.171], [-0.76, 6.884, 21.79], [-0.766, 8.804, 23.416], [-0.766, 8.803, 19.985], [-2.431, 9.759, 21.79], [-2.399, 11.623, 23.496], [-2.322, 11.681, 20.168], [4.228, 4.045, 21.89], [4.19, 5.942, 23.56], [4.19, 5.942, 20.241], [2.527, 6.857, 21.89], [2.492, 8.808, 23.496], [2.505, 8.712, 20.17], [0.894, 9.768, 21.789], [0.94, 11.655, 23.49], [0.937, 11.773, 20.171], [7.526, 4.081, 21.84], [7.52, 5.98, 23.497], [7.431, 6.017, 20.17], [5.814, 6.925, 21.89], [5.822, 8.855, 23.491], [5.722, 8.793, 20.172], [4.134, 9.764, 21.84], [4.19, 11.665, 23.49], [4.189, 11.665, 20.036], [0.047, -0.001, 17.688], [2.699, 0.629, 17.648], [0.744, 2.644, 17.652], [-1.136, 4.604, 17.652], [-3.004, 6.563, 17.688], [5.295, 1.31, 17.648], [3.374, 3.281, 17.687], [1.502, 5.323, 17.688], [-0.369, 7.304, 17.648], [8.017, 1.996, 17.652], [6.074, 3.921, 17.688], [4.193, 5.942, 17.717], [2.298, 7.982, 17.688], [-0.381, 1.541, 15.606], [2.287, 2.201, 15.606], [0.381, 4.182, 15.606], [-1.525, 6.162, 15.606], [-3.431, 8.143, 15.606], [4.956, 2.861, 15.606], [3.05, 4.842, 15.606], [1.144, 6.822, 15.606], [4.193, 0.22, 15.606], [7.624, 3.521, 15.606], [5.718, 5.502, 15.606], [3.812, 7.483, 15.606], [6.862, 0.88, 15.606], [0.0, 0.0, 13.468], [2.668, 0.66, 13.468], [0.762, 2.641, 13.468], [-1.144, 4.622, 13.468], [-3.05, 6.602, 13.468], [5.337, 1.32, 13.468], [3.431, 3.301, 13.468], [1.525, 5.282, 13.468], [-0.381, 7.263, 13.468], [8.005, 1.981, 13.468], [6.099, 3.962, 13.468], [4.193, 5.942, 13.468], [2.287, 7.923, 13.468], [-0.381, 1.541, 11.283], [2.287, 2.201, 11.283], [0.381, 4.182, 11.283], [-1.525, 6.162, 11.283], [-3.431, 8.143, 11.283], [4.956, 2.861, 11.283], [3.05, 4.842, 11.283], [1.144, 6.822, 11.283], [4.193, 0.22, 11.283], [7.624, 3.521, 11.283], [5.718, 5.502, 11.283], [3.812, 7.483, 11.283], [6.862, 0.88, 11.283], [0.0, 0.0, 9.147], [2.668, 0.66, 9.147], [0.762, 2.641, 9.147], [-1.144, 4.622, 9.147], [-3.05, 6.602, 9.147], [5.337, 1.32, 9.147], [3.431, 3.301, 9.147], [1.525, 5.282, 9.147], [-0.381, 7.263, 9.147], [8.005, 1.981, 9.147], [6.099, 3.962, 9.147], [4.193, 5.942, 9.147], [2.287, 7.923, 9.147], [-0.381, 1.541, 7.081], [2.287, 2.201, 7.081], [0.381, 4.182, 7.081], [-1.525, 6.162, 7.081], [-3.431, 8.143, 7.081], [4.956, 2.861, 7.081], [3.05, 4.842, 7.081], [1.144, 6.822, 7.081], [4.193, 0.22, 7.081], [7.624, 3.521, 7.081], [5.718, 5.502, 7.081], [3.812, 7.483, 7.081], [6.862, 0.88, 7.081]]}}], "notes_on_the_results": {"notes": ["the sheet is chemically bound, by over 1 J/m², so mixed states may lie in its gap, and the barriers only say where the free sheet's edges would lie"]}, "run_times": ["starting structure from the learned potential PET-MAD, 2 runs (92 to 105 atoms): 48 to 51 s each on 16 vCPUs (AMD EPYC, Intel Xeon).", "r²SCAN+rVV10 relaxation in our DFT code (92 atoms): 682 s on 16 vCPUs (AMD EPYC).", "r²SCAN+rVV10 single point in our DFT code, 2 runs (92 to 105 atoms): 183 to 270 s each on 60 vCPUs (AMD EPYC).", "r²SCAN+rVV10 single points on the whole and its two parts in our DFT code (92 atoms): 201 s on 16 vCPUs (Intel Xeon).", "r²SCAN+rVV10 relaxation in our DFT code (105 atoms): 354 s on 60 vCPUs (AMD EPYC).", "r²SCAN+rVV10 single points on the whole and its two parts in our DFT code (105 atoms): 112 s on 60 vCPUs (AMD EPYC)."]}